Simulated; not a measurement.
{"material": "amorphous P₉Se₉₁", "nominal_atomic_percent": {"P": 9.0, "Se": 91.0}, "how_its_cells_were_made": "A learned potential (a NEP) cooled 6 melts of about 100 atoms (starting temperature 1200 K) at 0.7 K/ps, under 0.3 GPa, and another, PET-MAD, annealed them. VASP, in r²SCAN+rVV10 without spin, then relaxed each glass's atoms and volume at 0 K. The melts were cooled under a load, which was chosen to bring six trial glasses near their measured densities. So fast a quench leaves more disorder than a real glass has, and the composition may really crystallise or unmix.", "cell": "Number 6 of 6. One cell's values scatter about the glass's.", "atoms_in_the_cell": {"P": 8, "Se": 89}, "structure": {"method": "A learned potential's quench, last relaxed in r²SCAN+rVV10 by our DFT code.", "cubic_cell_side_angstrom": 14.241, "positions_angstrom": {"P": [[2.31, 4.73, 11.33], [6.88, 2.49, 13.44], [7.74, 5.63, 7.42], [8.81, 0.87, 4.69], [7.99, 11.8, 12.38], [11.74, 2.34, 10.16], [5.58, 13.48, 10.96], [3.6, 4.85, 3.66]], "Se": [[4.76, 2.25, 0.0], [4.81, 13.51, 8.76], [8.24, 8.55, 5.56], [1.07, 1.72, 6.05], [4.13, 5.49, 10.08], [2.53, 2.47, 11.53], [3.99, 5.0, 5.72], [1.23, 9.32, 11.76], [9.97, 5.6, 8.03], [11.01, 0.82, 5.26], [11.89, 8.25, 7.61], [0.52, 5.06, 9.97], [9.78, 6.37, 10.27], [5.53, 4.74, 2.42], [2.21, 8.34, 9.94], [11.96, 13.02, 2.58], [2.82, 1.48, 4.44], [3.53, 12.7, 11.56], [10.79, 2.88, 6.51], [13.24, 2.21, 2.34], [5.55, 5.95, 11.85], [11.57, 8.23, 10.95], [7.02, 13.03, 13.78], [14.0, 12.71, 11.52], [2.69, 11.17, 5.93], [7.58, 14.21, 6.37], [3.95, 9.39, 6.84], [13.51, 13.88, 9.6], [6.7, 11.39, 3.17], [8.0, 2.8, 4.43], [11.6, 10.82, 1.63], [12.3, 0.83, 13.56], [3.75, 9.61, 2.26], [13.24, 7.66, 3.19], [11.57, 4.28, 11.22], [0.16, 13.79, 6.17], [12.57, 2.83, 7.98], [7.47, 4.69, 14.03], [10.13, 5.94, 1.98], [13.0, 6.56, 6.25], [2.09, 5.38, 13.31], [3.99, 9.75, 9.13], [9.74, 9.9, 2.61], [8.74, 13.86, 2.84], [2.21, 3.18, 2.97], [13.48, 10.37, 11.04], [10.37, 9.11, 4.86], [2.23, 1.84, 9.28], [0.48, 9.22, 4.1], [3.58, 7.59, 1.09], [1.58, 11.65, 0.07], [8.7, 3.49, 11.11], [7.87, 6.22, 5.21], [13.24, 10.7, 5.21], [0.95, 12.88, 8.16], [13.16, 6.61, 13.79], [2.22, 6.37, 2.61], [10.52, 11.34, 9.79], [6.68, 3.87, 7.75], [14.05, 8.2, 0.93], [6.84, 11.59, 10.45], [11.13, 7.7, 13.17], [8.51, 9.69, 13.07], [9.38, 1.74, 1.59], [1.01, 6.86, 6.68], [10.59, 12.89, 8.01], [8.58, 8.43, 9.49], [4.37, 1.54, 8.39], [0.05, 12.99, 2.98], [13.22, 4.28, 3.38], [10.14, 12.42, 11.86], [5.7, 9.25, 3.56], [6.75, 7.31, 8.58], [4.3, 12.85, 5.61], [9.79, 4.32, 0.29], [4.98, 8.3, 12.32], [4.8, 12.76, 3.32], [6.5, 8.88, 13.98], [13.42, 10.02, 7.46], [1.65, 4.89, 7.84], [9.91, 0.9, 13.74], [10.93, 4.69, 3.81], [3.83, 11.79, 13.79], [8.77, 12.22, 6.65], [5.65, 2.41, 2.18], [1.12, 13.78, 1.06], [12.99, 2.9, 0.03], [9.57, 1.72, 9.77], [6.41, 2.83, 11.2]]}}, "density": {"method": "The volume that VASP's r²SCAN+rVV10 gave after the learned potential's quench.", "known_error": "It was about 4% under the measured density in 32 chalcogenide glasses and films.", "g_per_cm3": 4.18}, "thermal_conductivity": {"method": "Calculated by the harmonic theory of Allen and Feldman, in r²SCAN+rVV10 without spin, by our plane-wave PAW DFT code. That relaxed the cell's atoms again at its volume, to 0.003 eV/Å, and found its force constants by perturbation theory, at 300 eV and Γ. They were interpolated to 4×4×4 wavevectors, with the long-ranged forces of the Born charges. A mode's diffusivity sums its couplings to the others by the heat flux, and we gave that sum's delta function a Gaussian's standard deviation of 0.37 meV, which is four spacings of the lower half of the modes. The modes have Bose–Einstein statistics, and the structure is frozen at every temperature. Anharmonicity, the long free paths of sound waves, any electrons' heat and a film's interfaces are left out.", "known_error": "It usually reads low, and it failed its check on changes. For about 35 chalcogenide glasses and films at room temperature, it gave a median of about 0.75 of the measured value, and 0.6 to 1.15 for eight in ten. Most bulk selenides read about 0.7, as did Ge₂Sb₂Te₅, the best-measured film, while one laboratory's films and two Te-rich glasses mostly read high. It followed the changes among bulk Ge–Ga–Se glasses, but among like tellurides it did worse than assuming none. Other temperatures are unchecked, and many such glasses soften or crystallise below 600 K.", "at_300_k_w_per_m_k": 0.143, "along_x_y_and_z_at_300_k_w_per_m_k": [0.134, 0.138, 0.156], "by_temperature_w_per_m_k": {"100 K": 0.133, "150 K": 0.139, "200 K": 0.141, "250 K": 0.142, "300 K": 0.143, "400 K": 0.144, "500 K": 0.144, "600 K": 0.144}}, "dielectric_response": {"method": "Perturbation theory in r²SCAN+rVV10 by our DFT code, on one shifted k-point, with the ions' part from the harmonic modes at Γ. One soft mode can dominate that part in a cell.", "known_error": "These weren't checked against measurements, and defect levels in a quenched cell's gap can inflate them. In 99 chalcogenide cells the electronic constant was a median 6% above that of a method in VASP, and the static one 9%. In this cell, the program warned that the k-points may be too few for this response.", "electronic_dielectric_constant": 8.79, "static_dielectric_constant": 12.6, "mean_born_charges_e": {"P": 1.94, "Se": -0.17}}, "run_times": ["r²SCAN+rVV10 relaxation, perturbation theory with a field and Allen–Feldman sums in our DFT code (97 atoms): 910 s on 16 vCPUs (AMD EPYC)."]}